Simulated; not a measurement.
{"material": "amorphous Si₅₆H₄₄ at 1.968 g/cm³", "family": "covalent amorphous films", "design": {"base": "Si", "second": "H", "second_percent": 44, "third": null, "third_percent": 0, "fourth": null, "fourth_percent": 0, "packing": 95}, "nominal_atomic_percent": {"H": 44.0, "Si": 56.0}, "method": "One cell of this glass, which learned potentials quenched from the melt and DFT then relaxed. One cell's values scatter about the glass's. Springs hindered gas molecules from forming while it was hot, and where there is Si they also hinder any O from bonding to C or H. The density is an input. So fast a quench leaves far more dangling bonds than a real film has, and the composition may really crystallise or unmix. VASP then calculated the cells in r²SCAN+rVV10 at one k-point, without spin. A cell counts as relaxed if no force is over 0.15 eV/Å. A learned potential proposes how the ions follow a strain or a field, and directions in which it slides are pinned. That can leave one cell's modulus a fifth too high. The moduli are Voigt's averages, an upper bound. Neighbours are counted within 0.4 Å of the sum of their covalent radii but not across four-membered rings, and their means are over the atoms other than hydrogen. The mean bond length averages each kind of bond's median, and leaves out bonds to hydrogen. The formation energy is from the elements' crystals and molecules, whose runs had their own cutoff and k-meshes, with no correction. The electrons' responses are plain r²SCAN's. The spectrum is of independent electrons on a finer mesh, with the empty bands raised by HSE06's shift. The index is at 633 nm, from ε∞ in a finite field, with that spectrum's dispersion. A defect's absorption can pull a cell's index below √ε∞.", "check_against_measurements": {"summary": "Against measurements on deposited films, at their measured densities, this method's mean error, and its root-mean-square error in a change, were: Young's modulus 15% high and 31% (9 cases, and 4 with no value); index 31% high and 76% (10 cases, and 7 with no value); dielectric constant κ 4% low and 23% (13 cases, and 1 with no value). Over amorphous materials of all sorts, they were 1% high and 2% for 50 bond lengths, and 1% high and 13% for 53 coordination numbers. The index did no better than predicting no change. No formation energy or thermal conductivity was compared.", "properties": {"Young's modulus": {"bar": "missed, with an error in a change of 31%, against a bar of 22% and 143% for predicting no change", "least_change_taken_as_resolved": "37%"}, "dielectric constant κ": {"bar": "missed, with an error in a change of 23%, against a bar of 15% and 40% for predicting no change", "least_change_taken_as_resolved": "27%"}, "mean bond length": {"bar": "missed, with an error in a change of 2.7% among films, against a bar of 2% and 22% for predicting no change", "least_change_taken_as_resolved": "4%"}, "mean coordination number": {"bar": "missed, with an error in a change of 13% (15% among films), against a bar of 10% and 69% for predicting no change", "least_change_taken_as_resolved": "17%"}}, "failed": {"refractive index": "an error in a change of 76%, against a bar of 3.5% and 18% for predicting no change"}}, "atoms_in_the_cell": {"H": 64, "Si": 82}, "density_g_per_cm3": 1.968, "youngs_modulus_gpa": 64.335, "mean_coordination": 3.963, "mean_bond_length_angstrom": 2.326, "formation_energy_ev_per_atom": 0.189, "pressure_gpa": 3.795, "bulk_modulus_gpa": 50.135, "shear_modulus_gpa": 25.011, "failures": [], "structure_from_the_learned_potential": {"cubic_cell_side_angstrom": 12.594, "positions_angstrom": {"H": [[1.545, 4.462, 11.325], [10.604, 10.761, 11.346], [1.815, 5.629, 4.991], [7.642, 10.826, 7.927], [0.953, 11.491, 12.574], [11.03, 7.916, 5.354], [8.492, 0.873, 3.991], [8.837, 7.769, 4.45], [7.489, 1.262, 11.046], [2.955, 9.967, 2.423], [9.257, 8.967, 7.953], [10.519, 11.56, 4.978], [9.147, 0.499, 12.347], [2.938, 11.869, 1.247], [3.878, 5.885, 4.189], [6.738, 8.491, 1.961], [7.826, 9.376, 5.975], [3.336, 11.769, 3.846], [9.339, 3.413, 9.574], [10.256, 3.165, 11.999], [12.358, 9.832, 1.255], [7.378, 7.761, 7.083], [11.47, 10.116, 6.911], [10.999, 11.982, 0.67], [5.45, 8.066, 0.361], [3.812, 5.844, 2.007], [8.691, 9.364, 1.822], [10.516, 9.063, 0.418], [10.184, 12.137, 7.338], [2.483, 4.386, 0.781], [1.629, 2.715, 11.95], [6.347, 6.404, 7.637], [7.237, 2.355, 2.087], [5.825, 8.84, 7.169], [0.974, 2.797, 9.889], [2.618, 7.838, 4.73], [10.598, 8.689, 10.677], [0.554, 7.9, 3.941], [12.552, 3.254, 0.014], [5.539, 10.368, 2.634], [11.205, 7.392, 7.492], [8.439, 0.216, 1.698], [1.67, 6.075, 0.688], [8.515, 11.568, 5.838], [8.442, 3.823, 7.37], [4.468, 9.147, 11.184], [5.228, 0.113, 2.626], [0.502, 0.763, 11.018], [6.738, 8.978, 4.302], [6.795, 11.249, 1.131], [3.466, 9.379, 6.259], [2.183, 7.704, 11.569], [3.983, 2.256, 7.565], [8.73, 10.419, 10.433], [3.305, 7.866, 1.401], [11.197, 3.552, 1.574], [4.706, 8.349, 3.15], [2.007, 9.656, 4.1], [10.654, 10.708, 8.967], [11.044, 7.324, 3.149], [9.36, 9.604, 4.255], [4.908, 7.677, 5.408], [9.787, 1.742, 8.172], [7.64, 1.05, 8.456]], "Si": [[3.647, 6.913, 5.22], [5.418, 8.848, 8.595], [3.318, 7.844, 8.68], [8.728, 5.197, 2.824], [1.012, 0.957, 7.887], [4.783, 1.933, 12.511], [2.568, 2.464, 7.14], [0.446, 6.893, 0.825], [5.481, 5.215, 7.46], [0.327, 9.863, 6.716], [4.387, 10.848, 8.866], [9.205, 6.322, 0.817], [2.52, 1.55, 12.109], [5.081, 5.069, 1.922], [8.225, 4.298, 10.02], [7.869, 9.641, 11.356], [0.506, 12.51, 2.819], [3.24, 6.953, 10.791], [10.049, 0.959, 6.939], [11.546, 3.85, 11.702], [4.157, 10.314, 12.078], [11.751, 4.1, 5.881], [1.129, 3.107, 3.316], [0.601, 5.067, 4.356], [8.638, 6.52, 9.518], [2.708, 11.128, 10.424], [8.288, 1.519, 5.534], [2.586, 0.767, 9.846], [8.397, 3.209, 1.679], [3.347, 6.037, 7.304], [1.652, 12.5, 0.831], [3.648, 10.79, 6.706], [12.045, 6.912, 8.622], [10.659, 7.223, 10.428], [2.671, 4.738, 10.4], [5.345, 7.23, 11.734], [4.697, 3.717, 10.981], [6.159, 8.105, 3.266], [9.842, 4.978, 4.882], [4.936, 2.644, 4.468], [0.818, 9.066, 0.118], [7.477, 10.713, 6.457], [10.494, 2.267, 1.848], [4.789, 2.787, 2.132], [6.045, 1.16, 5.864], [6.591, 5.858, 3.494], [12.003, 1.774, 6.025], [9.745, 7.187, 5.472], [5.52, 11.551, 5.588], [0.763, 9.861, 10.46], [6.872, 7.94, 10.169], [6.302, 1.624, 8.123], [12.267, 4.675, 8.05], [11.67, 0.814, 10.577], [8.218, 12.167, 3.009], [10.581, 0.705, 0.086], [2.581, 3.118, 1.55], [4.893, 0.409, 9.427], [6.348, 11.101, 12.314], [9.087, 8.69, 0.556], [1.971, 4.443, 8.158], [8.041, 4.553, 12.351], [11.982, 10.506, 2.745], [0.584, 9.478, 4.439], [9.96, 10.861, 3.787], [11.414, 11.13, 10.165], [5.838, 5.133, 12.381], [6.081, 4.507, 5.321], [5.943, 11.607, 3.323], [12.423, 6.803, 3.042], [2.678, 2.242, 4.836], [8.194, 3.788, 5.892], [2.914, 9.269, 1.124], [2.197, 12.573, 4.373], [6.206, 0.562, 11.342], [12.105, 2.949, 9.647], [1.112, 8.564, 8.54], [8.78, 7.63, 7.499], [11.224, 6.035, 12.316], [6.145, 3.705, 9.119], [1.599, 11.8, 6.475], [11.904, 1.669, 3.653]]}}, "structure_relaxed_by_dft": {"cubic_cell_side_angstrom": 12.594, "positions_angstrom": {"H": [[1.555, 4.33, 11.312], [10.685, 10.693, 11.321], [1.837, 5.574, 4.851], [7.331, 10.686, 8.203], [0.968, 11.528, 12.436], [11.186, 7.792, 5.391], [8.637, 1.11, 3.946], [9.025, 7.917, 4.322], [7.602, 1.213, 10.959], [2.903, 9.773, 2.466], [9.208, 8.976, 7.952], [10.571, 12.005, 5.43], [8.998, 0.313, 12.425], [2.837, 11.593, 1.348], [3.893, 5.957, 4.149], [6.775, 8.538, 1.98], [7.719, 9.466, 6.107], [3.262, 11.801, 3.844], [9.304, 3.381, 9.504], [10.261, 3.239, 11.865], [12.364, 9.909, 0.696], [7.38, 7.695, 6.977], [11.463, 10.009, 6.987], [10.974, 11.975, 0.719], [5.523, 8.031, 0.337], [3.802, 5.859, 1.998], [8.736, 9.298, 1.858], [10.55, 8.971, 0.368], [10.17, 12.428, 7.592], [2.485, 4.585, 0.697], [1.993, 2.59, 0.049], [6.294, 6.415, 7.614], [7.223, 2.264, 2.066], [5.805, 8.837, 7.143], [1.007, 2.733, 9.858], [2.595, 7.901, 4.687], [10.621, 8.655, 10.647], [0.563, 7.913, 4.004], [0.0, 3.185, 12.512], [5.694, 10.431, 2.663], [11.193, 7.414, 7.528], [8.703, 0.08, 2.042], [1.65, 6.138, 0.677], [8.504, 11.659, 6.386], [8.293, 3.775, 7.281], [4.52, 9.125, 11.2], [5.4, 0.189, 2.722], [0.359, 0.849, 11.214], [6.784, 8.982, 4.357], [6.84, 11.299, 1.125], [3.438, 9.408, 6.292], [2.22, 7.592, 11.526], [3.934, 2.183, 7.421], [8.796, 10.422, 10.518], [3.32, 7.786, 1.24], [11.099, 3.603, 1.401], [4.732, 8.415, 3.178], [1.931, 9.698, 4.091], [10.689, 10.728, 8.924], [10.994, 7.307, 3.107], [9.589, 9.867, 5.091], [4.885, 7.731, 5.453], [9.836, 2.164, 7.922], [7.664, 1.082, 8.323]], "Si": [[3.627, 6.975, 5.189], [5.404, 8.85, 8.574], [3.34, 7.782, 8.676], [8.705, 5.166, 2.801], [0.931, 0.95, 7.978], [4.912, 1.872, 12.497], [2.484, 2.406, 7.088], [0.437, 6.973, 0.792], [5.447, 5.212, 7.403], [0.318, 9.791, 6.712], [4.392, 10.861, 8.87], [9.201, 6.266, 0.791], [2.731, 1.224, 12.081], [5.082, 5.102, 1.878], [8.212, 4.285, 9.97], [7.91, 9.595, 11.376], [0.348, 12.353, 2.813], [3.274, 6.854, 10.774], [10.102, 1.132, 6.878], [11.607, 3.827, 11.598], [4.192, 10.291, 12.095], [11.744, 4.081, 5.768], [1.043, 3.108, 3.195], [0.571, 5.09, 4.242], [8.664, 6.509, 9.451], [2.75, 11.154, 10.454], [8.269, 1.492, 5.488], [2.618, 0.805, 9.806], [8.329, 3.18, 1.651], [3.303, 6.023, 7.242], [1.636, 12.351, 0.885], [3.566, 10.831, 6.731], [12.062, 6.857, 8.607], [10.684, 7.184, 10.421], [2.652, 4.646, 10.363], [5.391, 7.214, 11.694], [4.695, 3.654, 10.951], [6.187, 8.151, 3.284], [9.807, 5.009, 4.861], [4.799, 2.65, 4.401], [0.82, 9.104, 0.016], [7.383, 10.758, 6.718], [10.435, 2.299, 1.707], [4.699, 2.815, 2.049], [5.988, 1.203, 5.789], [6.584, 5.888, 3.462], [12.044, 1.764, 5.788], [9.804, 7.249, 5.406], [5.481, 11.574, 5.68], [0.815, 9.875, 10.382], [6.905, 7.941, 10.119], [6.3, 1.65, 8.054], [12.234, 4.616, 7.971], [11.57, 0.813, 10.624], [8.356, 12.133, 3.384], [10.438, 0.626, 0.074], [2.504, 3.297, 1.424], [4.94, 0.427, 9.419], [6.394, 11.074, 12.321], [9.117, 8.636, 0.576], [1.954, 4.407, 8.105], [8.029, 4.505, 12.311], [11.68, 10.374, 2.783], [0.487, 9.61, 4.415], [10.168, 11.026, 4.383], [11.455, 11.134, 10.128], [5.83, 5.107, 12.327], [5.997, 4.504, 5.242], [6.027, 11.639, 3.444], [12.425, 6.932, 3.028], [2.524, 2.22, 4.781], [8.116, 3.794, 5.791], [2.908, 9.211, 1.098], [2.062, 12.533, 4.367], [6.323, 0.522, 11.291], [12.135, 2.848, 9.551], [1.149, 8.518, 8.52], [8.787, 7.641, 7.424], [11.245, 5.984, 12.322], [6.121, 3.709, 9.076], [1.494, 11.812, 6.504], [11.822, 1.654, 3.457]]}}, "run_times": ["melt and quenches on learned NEPs in LAMMPS, and an anneal on PET-MAD-S 1.6, 6 runs (145 to 146 atoms): 6,399 to 7,099 s each on 4 vCPUs (AMD EPYC).", "r²SCAN+rVV10 relaxation in VASP, 6 runs (145 to 146 atoms): 216 to 1,319 s each on 16 vCPUs (AMD EPYC, Intel Xeon).", "r²SCAN response to a field in VASP, with no result: 45 s on 16 vCPUs (AMD EPYC).", "r²SCAN+rVV10 elastic constants in VASP, 6 runs (145 to 146 atoms): 608 to 1,052 s each on 16 vCPUs (AMD EPYC, Intel Xeon).", "HSE06 levels in VASP, 4 runs (145 to 146 atoms): 64 to 109 s each on 16 vCPUs (AMD EPYC).", "r²SCAN optical spectrum in VASP, 4 runs (145 to 146 atoms): 224 to 513 s each on 16 vCPUs (AMD EPYC, Intel Xeon).", "r²SCAN response to a field in VASP, 3 runs (145 to 146 atoms): 485 to 2,335 s each on 16 vCPUs (AMD EPYC).", "r²SCAN+rVV10 force constants in VASP, 3 runs (145 to 146 atoms): 471 to 716 s each on 16 vCPUs (AMD EPYC, Intel Xeon)."]}